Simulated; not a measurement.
{"formula": "PrIr2B2", "space_group": "Fddd", "property": "electric field gradients and quadrupole couplings", "method": {"name": "r²SCAN", "program": "our DFT code", "known_error": "These runs use's own PAW data, which differ from the ground state's."}, "notes": ["The gradients are for atoms at rest. Vzz is the tensor's principal value of largest size. A coupling is the size of eQVzz/h, for the isotope's tabulated quadrupole moment Q (Stone, IAEA, INDC(NDS)-0833, 2021).", "Spin–orbit coupling is left out, which can move the gradients at and beside Ir. In our tests it moved some heavy elements' by next to nothing, and Bi's in Bi₂Se₃ by over half.", "In our tests on five metals of lanthanides with 4f in the core, each relaxed in both codes, our DFT code's and VASP's gradients at atoms other than the lanthanide and Pt differed by up to a quarter, and small ones and their asymmetries by more.", "Any hyperfine field from the 4f moments of Pr is left out.", "The remaining notes are on the crystal's structure and ground state.", "Pr is calculated as trivalent, with its 4f electrons held in the core, so their moment and levels are left out. Its PAW file is pslibrary's, regenerated with an added f projector that was set by agreement with VASP.", "The ground state's values with spin–orbit coupling are our DFT code's without it, plus the changes that VASP finds in r²SCAN, since our DFT code can't add it with our PAW files that hold 4f electrons in the core."], "caution": "Some of these results are doubtful; see the notes after them.", "structure": {"origin_choice": 2, "cell": {"a": 6.072, "b": 9.417, "c": 10.595}, "sites": [["Pr", "8a", 0.125, 0.125, 0.125], ["Ir", "16g", 0.125, 0.125, 0.4947], ["B", "16f", 0.125, 0.4469, 0.125]], "relaxed_in": "r²SCAN", "starting_structure": "a calculated one from the Materials Project"}, "values": {"sites": {"Pr": {"Vzz_1e21_V_per_m2": null}, "Ir": {"Vzz_1e21_V_per_m2": 21.6, "asymmetry": 0.54, "Vzz_axis": "at 69° to its shortest bond (to B)", "isotope": "191Ir", "quadrupole_coupling_size_MHz": 426, "highest_NQR_line_MHz": 223}, "B": {"Vzz_1e21_V_per_m2": 1.13, "asymmetry": 0.94, "isotope": "11B", "quadrupole_coupling_size_MHz": 1.11, "highest_NQR_line_MHz": 0.631}}}, "ground_state": {"method": "r²SCAN", "program": "our DFT code", "energy_above_hull_meV_per_atom": 0, "magnetic_order_without_4f_moments": "none"}, "notes_on_the_results": {"notes": ["In 10²¹ V/m², Vzz comes out as +12.7 (asymmetry 0.20) at Pr. That isn't given as a value, since the 4f electrons are frozen as a round shell, which leaves out their own gradient.", "By Löwdin's projections in our DFT code, Ir's d orbitals hold 7.84 electrons, and dxy + dx²−y² − (dxz + dyz)/2 − dz² is −0.30, with z along the axis of Vzz. These counts move charge from anions to cations, so they compare only between sites with like neighbours, and to about 0.03 electron. A positive imbalance makes Vzz more positive, but uneven p orbitals, which aren't counted, often outweigh it.", "The gradient at Ir is less sure than the known error says.", "At B, a coarser mesh of k-points may change the gradient by up to a quarter, or by 0.04 × 10²¹ V/m² where it is small.", "Where the asymmetry is near 1, Vzz's sign and axis say little."]}, "run_times": {"this_property": ["Our DFT code, r²SCAN single point with electric field gradients (10 atoms, 2,880 k-points): 3.1 min on 4 vCPUs (Intel Xeon).", "Our DFT code, r²SCAN single point with electric field gradients on a coarser k-mesh as a check (10 atoms, 1,215 k-points): 52 s on 4 vCPUs (Intel Xeon).", "Our DFT code, r²SCAN single point (10 atoms, 576 k-points): 25 s on 4 vCPUs (AMD EPYC).", "Together these used 18 vCPU-minutes."]}}